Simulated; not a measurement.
{"title": "The resistivity that dilute Au adds to Nb", "method": "Plane-wave PAW DFT in our DFT code, at 570 eV with a Fermi–Dirac smearing of 0.1 eV. In a small cell of 64 sites, r²SCAN relaxed each defect from one or more shaken starts with no symmetry, and the lowest end was searched for lower electronic and magnetic states in each functional but LAK, which is run without spin, and only where r²SCAN finds no moment. A moment that gains under 0.01 eV is dropped. That form, and up to two within 0.2 eV of it, were then relaxed with their symmetry held in a large cell of 216 sites at the crystal's own lattice, which chose between them. The resistivity is that of a lone defect in the infinite metal, to all orders in the large cell's self-consistent potential (on 4×4×4 k-points), and is averaged over its equivalent sites and orientations. One at.% is one defect for each 100 of the crystal's atoms. PBEsol, RPBE and LAK take the same structure, scaled to their own volume of the crystal. It's the cold, dilute limit, with no phonons, clusters or Kondo effect, and with no spin–orbit coupling unless that is named.", "our tests": "In our r²SCAN tests on about ten symmetric defects in six good metals, a denser mesh or a smearing of 0.04 eV changed the resistivity by at most 2%, and a cell of half the size by at most 4% (or 5% for one very weak scatterer). On 28 impurities' places, about twice as many fresh starts of the same kinds found nothing lower by more than about 0.01 eV, but other kinds of start often did. The functionals' spread is no bound on the error. Where H, B, C, N, O, F, P, S, Cl or Ar stands for a host atom, it was also searched from farther off that site. That found a lower form or pair at about one site in five, as their records say. Other guests had that search only in a few roomy hosts. About 600 of the searched sites also had a wider search in VASP, which led to a still lower form or pair at about 4% of them, so some of the rest probably have one too.", "lab check": "This method passed its lab check on elemental metals. The main method differed from the measured residual resistivities of 67 solutes and vacancies, in 12 elemental metals, by 30% on average, where our limit for passing is 35%. The 6 vacancies were off by a factor of 1.6 on average (5 too high), and the 12 solutes in cobalt by a factor of 1.6 on average (11 too low). The worst was a magnetic solute, too low by a factor of 4.9 in r²SCAN, but within a quarter in three other functionals. The main method differed from 6 less certain values, among them Ru's only two, by a factor of 2.3 on average. We found no measurement for Rh, Ir or a compound.", "host": {"formula": "Nb", "structure": "bcc", "space group": "Im-3m (229)", "a, b and c in r²SCAN, Å": [3.304, 3.304, 3.304]}, "defects": [{"defect": "Au on the Nb site", "the added resistivity in the dilute limit, in µΩ·cm per at.%, as a mean over directions": {"r²SCAN": 3.26, "PBEsol": 3.18, "RPBE": 3.28, "LAK": 3.48}, "the methods' range, as % of their mean": 9, "that resistivity from the small cell, in r²SCAN": {"relaxed": 3.15, "with the host's atoms left on their sites": 2.96, "relaxed, with spin–orbit coupling": 3.16}, "the relaxed defect, in r²SCAN": {"nearest atoms' distances from it, Å (and those of their sites in the perfect crystal)": ["8 Nb at 2.90 (2.86)", "6 Nb at 3.29 (3.30)"], "largest move of a host atom, Å": 0.04, "swelling of the crystal at a fixed number of sites, Å³, from the stress": -2.1, "Bader charge, e": -1.65}, "search": {"starts": 1}}], "series": ["The resistivity of Au in place of an atom in conductors for wiring", "The resistivity of foreign atoms on the Nb site of Nb"], "structures, in r²SCAN": {"crystal": {"primitive vectors, Å": [[-1.6522, 1.6522, 1.6522], [1.6522, -1.6522, 1.6522], [1.6522, 1.6522, -1.6522]], "atoms, Å": ["Nb 0 0 0"], "supercell, in primitive vectors": [[6, 0, 0], [0, 6, 0], [0, 0, 6]]}, "Au on the Nb site": {"place in the crystal, Å": [0.0, 0.0, 0.0], "nearest atoms, from there": ["Au 0 0 0", "Nb 1.674 1.674 -1.674", "Nb -1.674 -1.674 1.674", "Nb 1.674 -1.674 1.674", "Nb -1.674 1.674 -1.674", "Nb -1.674 1.674 1.674", "Nb 1.674 1.674 1.674", "Nb 1.674 -1.674 -1.674", "Nb -1.674 -1.674 -1.674", "Nb 3.29 0 0", "Nb -3.29 0 0", "Nb 0 3.29 0", "Nb 0 0 3.29", "Nb 0 -3.29 0", "Nb 0 0 -3.29", "Nb 0 -3.3 3.3", "Nb 0 3.3 -3.3", "Nb -3.3 0 3.3", "Nb 3.3 3.3 0", "Nb 3.3 0 3.3", "Nb -3.3 3.3 0", "Nb 0 3.3 3.3", "Nb 0 -3.3 -3.3", "Nb 3.3 0 -3.3", "Nb 3.3 -3.3 0", "Nb -3.3 0 -3.3", "Nb -3.3 -3.3 0"]}}, "run_times": ["r²SCAN relaxation of the perfect crystal in our DFT code (1 atoms): 4 s on 8 vCPUs (AMD EPYC).", "r²SCAN relaxations from several starts, without symmetry, in our DFT code (64 atoms): 822 s on 16 vCPUs (Intel Xeon 6975P-C).", "r²SCAN search for lower electronic states in our DFT code (64 atoms): 1,537 s on 16 vCPUs (Intel Xeon 6975P-C).", "PBEsol stresses of the perfect crystal, for its volume, in our DFT code (1 atoms): 7 s on 8 vCPUs (AMD EPYC).", "PBEsol search for lower electronic states in our DFT code (64 atoms): 151 s on 16 vCPUs (AMD EPYC).", "RPBE stresses of the perfect crystal, for its volume, in our DFT code (1 atoms): 7 s on 8 vCPUs (AMD EPYC).", "RPBE search for lower electronic states in our DFT code (64 atoms): 130 s on 16 vCPUs (AMD EPYC 9R45).", "r²SCAN relaxation in our DFT code (216 atoms): 334 s on 16 vCPUs (Intel Xeon).", "r²SCAN residual resistivity in our DFT code, 3 runs (64 to 216 atoms): 58 to 565 s each on 16 vCPUs (AMD EPYC, AMD EPYC 9755, Intel Xeon).", "PBEsol residual resistivity in our DFT code (216 atoms): 468 s on 16 vCPUs (AMD EPYC 9R45).", "RPBE residual resistivity in our DFT code (216 atoms): 542 s on 16 vCPUs (Intel Xeon).", "LAK stresses of the perfect crystal, for its volume, in our DFT code (1 atoms): 10 s on 8 vCPUs (AMD EPYC).", "LAK residual resistivity in our DFT code (216 atoms): 1,842 s on 16 vCPUs (Intel Xeon).", "r²SCAN+SOC residual resistivity in our DFT code (64 atoms): 468 s on 16 vCPUs (Intel Xeon).", "r²SCAN single point on the perfect supercell in our DFT code, 2 runs (64 to 216 atoms): 40 to 60 s each on 16 vCPUs (AMD EPYC, Intel Xeon).", "PBEsol single point on the perfect supercell in our DFT code (216 atoms): 57 s on 16 vCPUs (AMD EPYC).", "RPBE single point on the perfect supercell in our DFT code (216 atoms): 57 s on 16 vCPUs (AMD EPYC).", "r²SCAN stresses of the perfect crystal, for its volume, in our DFT code (1 atoms): 8 s on 8 vCPUs (AMD EPYC)."]}